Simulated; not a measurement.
{"formula": "Cr2UO6", "space_group": "P-31m", "property": "effective masses", "method": {"name": "r²SCAN+U without spin–orbit coupling or phonons, as the bare bands' conductivity masses, averaged over each edge's carriers at 300 K", "program": "The DFT code and BoltzTraP2 26.3.1"}, "notes": ["A carrier's mass is the harmonic mean over directions.", "The distance to the next band is the least at one k-point, among the states within 0.1 eV of the edge.", "The moments are held in their order, which a real crystal may have lost at 300 K. Another order, even of nearly the same energy, can halve or double a heavy mass.", "Values are capped at 50 mₑ. A heavier mass is only rough, and the interpolation's noise can make it far too light.", "These masses can depend strongly on the U, and with the same U two codes differed by a quarter in one of our tests. Real carriers in such a crystal may hop as small polarons, which are left out.", "In reality an actinide's 5f bands are much changed by spin–orbit coupling and by correlation, which are left out, so the figures for any edge that is made of them are only a rough guide.", "The remaining notes are on the crystal's structure and ground state.", "The measured crystal that matches it was made under high pressure, and may be only metastable at normal pressure.", "In our tests on oxides, the gap in r²SCAN with a U missed measured ones by 0.5 eV on average, and was about as often too wide as too narrow.", "With spin–orbit coupling a gap in r²SCAN+U is usually too narrow, so it needn't be nearer the real one than the gap without.", "r²SCAN+U can choose the wrong magnetic order, or give one to a crystal that really has none."], "caution": "Some of these results are doubtful; see the notes after them.", "structure": {"cell": {"a": 4.991, "c": 4.651}, "sites": [["Cr", "2c", "1/3", "2/3", 0], ["U", "1b", 0, 0, 0.5], ["O", "6k", 0.3405, 0, 0.2343]], "relaxed_in": "r²SCAN+U (U = 1 eV on Cr and 1 eV on uranium)", "starting_structure": "a measured one from the Crystallography Open Database"}, "values": {"electron_mass_mₑ": "over 50", "electron_masses_by_direction_mₑ": {"in the ab plane": "over 50", "along c": "over 50"}, "electron_density_of_states_mass_mₑ": 38, "effective_density_of_conduction_states_at_300_K_per_cm3": 6e+21, "distance_to_the_next_conduction_band_of_its_spin_eV": 0.0, "hole_mass_mₑ": 5.1, "hole_masses_by_direction_mₑ": {"in the ab plane": 6.2, "along c": 3.8}, "hole_density_of_states_mass_mₑ": 12, "effective_density_of_valence_states_at_300_K_per_cm3": 1.1e+21, "distance_to_the_next_valence_band_of_its_spin_eV": 0.0}, "ground_state": {"method": "r²SCAN+U", "program": "dft", "energy_above_hull_meV_per_atom": 0, "magnetic_order": "antiferromagnetic"}, "notes_on_the_results": {"notes": ["Electrons: 61 mₑ in the ab plane and 56 along c, with a harmonic mean of 59. Their density-of-states mass, with all bands and valleys, is 38.4 mₑ. At the edge's own wavevector, the next band of its spin lies 0.04 eV higher. Among the states within 0.1 eV of the edge, that vertical distance falls to zero.", "The gap of these bands, 1.46 eV, is well under HSE06's, 2.82, but HSE06 can overstate the gaps of such compounds, so either may be the nearer.", "The magnetic cell is twice as large as the crystal's primitive cell. That folds the bands, so the next band can be the same one, brought from another wavevector."], "on_the_method": {"known_error": "We have no test on magnets or on bands as narrow as its electrons' and holes', whose masses depend strongly on the functional and the U, and whose real carriers often hop as small polarons."}}, "run_times": {"this_property": ["r²SCAN+U single point with band energies, 6 runs (18 atoms, 256 k-points, spin-polarised): from 9 s (bands at 2 k-points) to 49 s (bands at 320 k-points) on 16 vCPUs (AMD EPYC), summing to 2.5 min.", "BoltzTraP2, band interpolation and Boltzmann transport (18 atoms, 24 bands, 240 irreducible k-points): 15 s on 4 vCPUs (AMD EPYC).", "Together these used 40 vCPU-minutes."]}}